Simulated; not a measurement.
{"property": "adsorption energy", "adsorbate": "MoO2Cl2", "adsorbate_name": "dichlorodioxomolybdenum", "adsorbate_formula": "Cl2MoO2", "surface": "bare α-MoO₃(010)", "series": ["Adsorption of compounds of Mo on bare α-MoO₃(010), changing the ligands", "Adsorption of MoO2Cl2 on bare oxides, changing the oxide"], "definition": "The energy of the slab with one adsorbate, less those of the relaxed clean slab and the free adsorbate, so that a negative one means binding. It has no zero-point, thermal or spin–orbit term.", "method": "Plane-wave PAW DFT, with a dipole correction and Gaussian smearing of 0.01 eV, extrapolated to none. r²SCAN+rVV10 relaxed the slabs at a cutoff of 570 eV with a shifted 2×2 mesh. rev-vdW-DF2, RPBE-D3, HSE06-D3 and ωB97M-V are self-consistent single points on those structures, at 510 eV (570 for ωB97M-V). D3 is the dftd3 library's, with zero damping for RPBE and Becke–Johnson damping for HSE06. The free adsorbate is in a box, at Γ. The DFT code's cutoffs are the middle of a smooth edge, and its single points have its search for lower electronic states. The slab's runs have no spin, and that with the adsorbate was tested for a magnetic state.", "slab": "The slab was cut from the bulk crystal, with one double layer of octahedra, of which the lower Mo and two in three of their O are held. Its cell has 54 O and 18 Mo, and one adsorbate on one side, which is 0.77 per nm².", "search": "The learned potential PET-MAD with D3 and another learned potential proposed poses from 208 starts and 48 further moves. DFT took a few steps in 10 trials, and went on to relax 4. The search was for the whole molecule, and didn't look for its reactions, whose products may lie much lower. Starts were put in contact, so a barrier may lie between the gas and a structure here.", "known_errors": "Against 25 measured energies of small molecules on bare MgO, TiO₂ and ZnO, r²SCAN+rVV10 passed our check. It missed them by 0.12 eV on average (20% of their mean), always binding too strongly, and changes between like cases by 0.08 eV (23%). The other methods' errors in the energies were 9% in rev-vdW-DF2, 17% in RPBE-D3, 24% in HSE06-D3 and 19% in ωB97M-V. None of those adsorbates had Cl or Mo, so this case counts as unchecked. In 76 adsorptions of molecules on silicon and, less often, its oxide and nitride, mostly weak ones, the mean differences from our values corrected to CCSD(T) were 8% (0.05 eV) for r²SCAN+rVV10, 10% for rev-vdW-DF2, 12% for ωB97M-V, 15% for RPBE-D3 and 17% for HSE06-D3. In 70 random cases, two searches that were at least as thorough as this one differed by over 0.05 eV in five (by up to 1.2 eV, or about 50%), and in a sixth only one of them found a minimum with the molecule whole. So a lower structure is missed in a few per cent or more. In 25 cases, 1.3 to 2 times the area moved the energy by 0.02 eV on average (1%), and 0.19 at most. In 27 cases on nine crystalline faces, a slab half as thick again moved it by 0.01 eV on average (1%) and 0.08 at most, but on rutile TiO₂(110) the thickness moved it by up to 0.3 eV (12%).", "notes": ["The face's indices are those of the setting Pbnm. The slab is one sheet, which is too thin for a step that removes Mo."], "adsorption_energy_eV": {"r²SCAN+rVV10": -0.52, "rev-vdW-DF2": -0.34, "RPBE-D3": -0.41, "HSE06-D3": -0.57, "ωB97M-V": -0.5}, "agreement": "The 5 functionals agree on the sign. They span 0.23 eV, or 44% of r²SCAN+rVV10's value.", "log10_of_the_desorption_rate_per_s": {"about": "Only an estimate, which takes the binding energy for the barrier. Its prefactor of 1e16 per second is assumed, and could be off by two or three powers of ten. Each 0.1 eV of error in the energy is about another, and r²SCAN+rVV10 mostly binds too strongly, so the true rate is probably higher, and may lie outside the range. A reaction may come first.", "150 °C": {"r²SCAN+rVV10": 10, "range_over_the_functionals": [9, 12]}, "300 °C": {"r²SCAN+rVV10": 11, "range_over_the_functionals": [11, 13]}}, "in_r²SCAN+rVV10": {"geometry": {"about": "A bond here is a distance within 0.4 Å of the sum of two covalent radii, or 0.3 Å with H, and a partial one within about 0.7 Å.", "binding": "Its Mo is near enough to the surface's O for a long or partial bond.", "bonds_to_the_surface": {"adsorbate Mo (which had bonds to 2 Cl and 2 O) to surface O (which had bonds to 1 Mo)": {"ang": [2.76], "bond_index_ICOBI": [0.06]}}, "height_of_its_lowest_O_over_the_outermost_O_ang": 0.69, "its_most_changed_bonds_free_and_adsorbed_ang": {"Mo–O": [[1.675, 1.688], [1.675, 1.671]], "Mo–Cl": [[2.249, 2.258], [2.249, 2.251]]}, "largest_move_in_the_slab_but_for_H_ang": {"O": 0.11}, "shortest_distance_to_its_periodic_images_ang": 8.17}, "parts_of_the_energy_eV": {"straining_the_slab": 0.03, "straining_the_adsorbate": 0.04, "joining_the_two_in_those_shapes": -0.59}, "rVV10's_term_within_the_whole_eV": -0.33, "bader_charges_e": {"net_on_the_adsorbate's_atoms": 0.03, "at_its_closest_bonds_before_and_after": {"adsorbate Mo (which had bonds to 2 Cl and 2 O)": [2.46, 2.48], "surface O (which had bonds to 1 Mo)": [-0.71, -0.78]}}, "dipole_of_the_free_adsorbate_debye": 1.22, "shift_of_the_vacuum_level_on_adsorption_eV": 0.02, "vibrations": {"about": "Harmonic and unscaled. The slab is fixed. Modes against the surface are rough, and those under 100 cm⁻¹ aren't listed.", "free_per_cm": [1036, 1007, 458, 440, 344, 240, 207, 177, 117], "adsorbed_per_cm": [1031, 985, 451, 431, 352, 252, 220, 191, 125], "change_of_zero_point_energy_on_adsorption_eV": 0.02}, "structure": {"about": "In Å, from the slab's nearest atom, with z along the outward normal.", "cell_ang": [[11.036, 0.0, 0.0], [0.0, 11.71, 0.0], [0.0, 0.0, 27.0]], "adsorbate": ["Mo -1.00 -1.49 2.10", "O -1.61 -2.46 3.31", "O -1.76 -2.00 0.68", "Cl 1.23 -1.90 2.07", "Cl -1.59 0.61 2.63"], "nearest_atoms_of_the_slab": ["O 0.00 0.00 0.00", "O 0.02 -4.09 -0.01", "O -3.78 -0.04 0.01", "O -3.77 -4.03 0.00", "O -0.01 -2.09 -1.82", "O -3.72 -2.09 -1.85", "O -1.87 -0.23 -2.17", "Mo -0.03 -3.84 -1.66", "Mo -3.72 -3.83 -1.65", "O -1.87 -4.12 -2.18", "Mo -0.03 0.09 -1.67", "O 3.65 -0.09 0.00", "Mo -3.72 0.07 -1.65", "O 3.64 -3.99 -0.01"]}}, "orbital_levels_from_the_vacuum_eV": {"about": "A thin slab's edges differ from a thick crystal's, and may be those of either face. An empty level within 1.2 eV of the vacuum is left out.", "r²SCAN+rVV10": {"clean_slab_over_the_whole_zone": {"highest_filled": -8.9, "lowest_empty": -6.58}, "free_adsorbate": {"highest_filled": -8.68, "lowest_empty": -4.51}, "clean_slab_on_the_mesh": {"highest_filled": -9.01, "lowest_empty": -6.4}, "with_the_adsorbate_on_the_mesh": {"highest_filled": -8.78, "lowest_empty": -6.42, "shares_of_those_on_the_adsorbate": [0.93, 0.0]}}, "HSE06": {"clean_slab_over_the_whole_zone": {"highest_filled": -9.62, "lowest_empty": -6.35}, "free_adsorbate": {"highest_filled": -9.54, "lowest_empty": -4.26}, "clean_slab_on_the_mesh": {"highest_filled": -9.74, "lowest_empty": -6.15}, "with_the_adsorbate_on_the_mesh": {"highest_filled": -9.57, "lowest_empty": -6.18, "shares_of_those_on_the_adsorbate": [0.94, 0.0]}}}, "runs_below": "They are those on the slab with its adsorbate, and any that ran out of memory. The references' had like inputs, and are left out with their warnings. The first steps were stopped after six on purpose, which the DFT code can call a failure.", "run_times": ["relaxations with a learned potential, and not DFT (77 atoms): 32 s on one shared H100.", "search for poses with the learned potential PET-MAD-S 1.6.0 and D3 (77 atoms): 627 s on 16 vCPUs (Intel Xeon).", "r²SCAN+rVV10 first steps from several poses in the DFT code, 3 runs (77 atoms): 515 to 1,080 s each on 8 vCPUs (Intel Xeon).", "r²SCAN+rVV10 relaxation, 4 runs (77 atoms): 69 to 212 s each on 8 vCPUs (AMD EPYC).", "r²SCAN+rVV10 forces at displaced structures, for vibrations, in the DFT code (77 atoms): 1,696 s on 8 vCPUs (Intel Xeon).", "r²SCAN+rVV10 single point, 2 runs (77 atoms): 421 to 726 s each on 8 vCPUs (Intel Xeon).", "rev-vdW-DF2 and RPBE single points (77 atoms): 78 s on 8 vCPUs (AMD EPYC).", "HSE06 single point (77 atoms): 2,190 s on 8 vCPUs (Intel Xeon).", "run in the DFT code that needed more memory: 2,827 s on 8 vCPUs (Intel Xeon).", "ωB97M-V single point (77 atoms): 1,344 s on 16 vCPUs (AMD EPYC)."]}